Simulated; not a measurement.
{"film": "amorphous In–Ga oxide (In:Ga = 1:2)", "defect": "an oxygen vacancy", "method": "Plane-wave PAW DFT in VASP 6.6.1, with the potentials In_d, Ga_d_GW, Zn, O and H, at 450 eV, in a periodic amorphous cell of about 72 metal atoms, made self-consistent at the one k-point (¼, ¼, ¼). Each run begins with a rough one in PBEsol, which in a charged cell gives a BRMIX warning, as it starts from neutral atoms. Every run is a single point at a structure that r²SCAN relaxed in our DFT code, in a cell that a learned potential had quenched. A defect's structure is a minimum from a search about one site. It needn't be the lowest there, nor its charge the stable one. The cell has one defect for about 100 O, and a uniform background cancels any charge. Its O are matched to the perfect film's by the least movement, which also names any vacant site, and a distance from the defect is from the nearest of that site and its H. The O K edge is the absorption of X-rays by one O's 1s electron, in the dipole approximation, as the mean of three polarisations. The cell is made self-consistent, without spin, with a whole 1s electron or half of one taken from that O and from the cell, in the meta-GGA r²SCAN or LAK. With that density held, the empty levels are found at four special k-points. A line's energy is its level, plus the cost in total energy of the whole hole in the same functional, plus one constant for each method, which puts crystalline ZnO's highest peak at 537.6 eV, the median of seven published spectra, which span 1.1 eV. Lines are Gaussians, 1 eV wide at half height, and there are no vibrations or excitations of a second electron. Everything is for 528 to 548 eV. The edge is where the cross-section first reaches 0.25 Mb, the mean energy is weighted by it, and a peak is a maximum that stands out by 3% of the highest. An initial-state shift is the depth of r²SCAN's 1s level with no hole, less the mean in the perfect cell. For that, the levels of the half of the atoms that lie furthest from the defect are aligned with the perfect cell's. The O is the hydroxyl's, or at a vacancy the one within 4 Å whose level the vacancy changes most, up or down. It's compared with the O at the same site of the perfect film. A film's spectrum would be the mean over all its O. The initial-state shifts aren't corrected for the charged defect's periodic images or background. In, Ga and Zn count as bonded to O within 2.65, 2.35 and 2.5 Å, and to H within 2.45, 2.2 and 2.25, and H to O within 1.3.", "film's_making": "The film is modelled by 8 cubic, periodic and stoichiometric cells of 180 atoms, with no surface and no hydrogen of their own. A learned potential cooled each from a melt, at 10 K/ps from 1,900 to 700 K, at no pressure. r²SCAN relaxed the cells to zero pressure, though a cube keeps a shear stress of about 1 GPa, and aged them: it put a vacancy (neutral, and +2) or a proton at each O, or a hydride beside each metal atom, relaxed, undid that and relaxed again, and kept any form that was over 0.04 eV lower with no O–O or metal–metal bond. A wider search can still find lower ones. A sputtered or ALD film isn't made so, and its structure may differ.", "known_errors": "At three sites in r²SCAN with a whole hole, a 3×3×3 mesh in place of the four k-points changed the cross-section by 1% on average, and moved the edge and peaks by at most 0.1 eV, though a faint peak can come or go. No larger cell was tried, and no second code has repeated a spectrum.", "lab_check": "Six measured peaks of crystalline β-Ga₂O₃, In₂O₃ and Mg(OH)₂ were compared with our nearest ones. On the scale that we had fixed beforehand, from the highest peaks of ZnO and MgO, r²SCAN's with a whole hole were 1.0 eV off on average, or 30% of the peaks' spacing, which misses our bar of 15%. That matched different peaks of MgO, so after seeing the spectra we set the scale here on ZnO alone. On it the miss is 0.5 eV (15%) with a whole hole in either functional, which is no fresh test. Half a hole does as well on the oxides, but gives no separate first peak in the hydroxide. The heights weren't checked, and we found no measured spectrum of a film like these or of a defect.", "series": "O K edges: oxygen vacancies in amorphous In–Ga oxide (In:Ga = 1:2)", "cell": {"name": "cell 2, site 166", "atoms_with_no_defect": "In24 Ga48 O108", "side_Å": 13.1, "film's_density_g/cm³": 5.82}, "charge": "+2", "metals_about_the_vacant_site_in_the_perfect_film": "Ga4", "atoms_within_4_Å_of_the_defect_or_described_below,_by_their_numbers_in_this_cell,_xyz_in_Å": "the vacant site: 0.00 0.00 0.00; O 103: 0.80 0.58 1.83; Ga 51: 0.57 1.96 0.46; Ga 48: -0.08 -1.07 1.82; Ga 56: -1.32 0.47 -1.63; O 95: -0.92 -1.32 -1.53; Ga 55: 1.13 -1.60 -1.10; O 140: -0.60 2.05 -0.99; O 113: 0.66 -2.24 0.64; O 118: 1.18 -0.03 -2.24; O 88: -1.88 -0.85 1.87; O 74: 2.25 1.74 -0.19; O 107: 2.91 -1.21 -0.41; O 82: -3.05 0.54 -0.90; Ga 42: 3.23 0.35 0.54; O 168: -0.43 2.79 1.72; Ga 43: -3.15 0.16 0.97; O 108: -1.30 1.02 -3.41; Ga 31: 0.51 1.91 3.26; In 12: 2.83 1.27 -2.27; O 143: 0.71 -1.68 3.41; Ga 50: -1.24 -1.89 -3.26", "O": "atom 140", "is": "the most changed O within 4 Å", "neighbours_(and_how_many_O_each_metal_has)": "Ga at 1.85 Å (4 O), Ga at 1.87 Å (4 O), Ga at 1.91 Å (4 O)", "from_the_defect_Å": 2.35, "in_the_perfect_film": "Ga at 1.85 Å (4 O), Ga at 1.89 Å (4 O), Ga at 1.96 Å (5 O)", "moved_from_there_Å": 0.28, "initial-state_shift_in_r²SCAN_eV": 0.91, "of_which_the_change_from_the_perfect_film_eV": 0.83, "absorption_in_the_perfect_film": {"cross-section_in_Mb_at_every_0.5_eV_from_528_eV": {"r²SCAN, whole hole": "0.00 0.00 0.00 0.00 0.00 0.00 0.01 0.03 0.07 0.16 0.36 0.63 0.89 0.97 0.94 0.92 0.84 0.84 0.88 0.84 0.83 0.87 0.84 0.72 0.68 0.72 0.74 0.66 0.56 0.53 0.50 0.40 0.31 0.27 0.28 0.28 0.27 0.27 0.30 0.32 0.34", "r²SCAN, half a hole": "0.00 0.00 0.00 0.00 0.00 0.00 0.02 0.04 0.09 0.18 0.31 0.48 0.62 0.71 0.89 0.99 0.91 0.91 0.89 0.87 0.94 1.04 1.01 0.92 0.93 1.03 1.00 0.84 0.78 0.77 0.65 0.49 0.40 0.37 0.37 0.35 0.34 0.35 0.36 0.38 0.39", "LAK, whole hole": "0.00 0.00 0.00 0.00 0.00 0.00 0.01 0.03 0.08 0.19 0.39 0.65 0.87 0.90 0.89 0.87 0.80 0.83 0.89 0.85 0.80 0.81 0.80 0.68 0.65 0.71 0.73 0.64 0.54 0.50 0.48 0.39 0.30 0.26 0.26 0.27 0.27 0.27 0.30 0.32 0.34"}, "peaks_in_eV_(and_Mb)": {"r²SCAN, whole hole": "534.4 (0.97), 536.9 (0.88), 538.6 (0.87), 540.8 (0.75)", "r²SCAN, half a hole": "535.4 (0.99), 538.6 (1.05), 540.7 (1.04)", "LAK, whole hole": "534.3 (0.91), 537.0 (0.89), 540.8 (0.73)"}, "edge_eV": {"r²SCAN, whole hole": 532.76, "r²SCAN, half a hole": 532.79, "LAK, whole hole": 532.67}, "mean_energy_eV": {"r²SCAN, whole hole": 538.88, "r²SCAN, half a hole": 539.41, "LAK, whole hole": 538.86}}, "absorption_with_the_defect": {"cross-section_in_Mb_at_every_0.5_eV_from_528_eV": {"r²SCAN, whole hole": "0.00 0.00 0.00 0.00 0.00 0.00 0.00 0.01 0.06 0.15 0.41 0.83 1.03 0.95 0.87 0.88 0.95 0.85 0.81 0.79 0.70 0.69 0.79 0.80 0.69 0.57 0.50 0.52 0.56 0.53 0.51 0.51 0.42 0.35 0.33 0.33 0.31 0.33 0.37 0.39 0.37", "r²SCAN, half a hole": "0.00 0.00 0.00 0.00 0.00 0.00 0.00 0.02 0.06 0.16 0.35 0.61 0.76 0.80 0.79 0.95 1.09 1.01 0.98 0.90 0.77 0.89 1.02 0.95 0.83 0.72 0.67 0.69 0.69 0.69 0.71 0.62 0.50 0.45 0.44 0.41 0.40 0.45 0.46 0.44 0.40", "LAK, whole hole": "0.00 0.00 0.00 0.00 0.00 0.00 0.00 0.02 0.07 0.17 0.47 0.88 1.00 0.89 0.81 0.83 0.91 0.82 0.78 0.77 0.67 0.68 0.78 0.76 0.66 0.55 0.48 0.49 0.53 0.49 0.47 0.48 0.43 0.37 0.34 0.32 0.31 0.33 0.37 0.38 0.36"}, "peaks_in_eV_(and_Mb)": {"r²SCAN, whole hole": "534.0 (1.03), 536.0 (0.95), 539.2 (0.81), 542.0 (0.56)", "r²SCAN, half a hole": "536.0 (1.09), 539.0 (1.02), 542.9 (0.71), 546.9 (0.46)", "LAK, whole hole": "533.9 (1.00), 536.0 (0.91), 539.2 (0.79), 542.0 (0.53)"}, "edge_eV": {"r²SCAN, whole hole": 532.76, "r²SCAN, half a hole": 532.78, "LAK, whole hole": 532.69}, "mean_energy_eV": {"r²SCAN, whole hole": 538.99, "r²SCAN, half a hole": 539.47, "LAK, whole hole": 538.96}}, "change_from_the_perfect_film_eV": {"edge": {"r²SCAN, whole hole": 0.0, "r²SCAN, half a hole": -0.01, "LAK, whole hole": 0.01}, "mean energy": {"r²SCAN, whole hole": 0.11, "r²SCAN, half a hole": 0.06, "LAK, whole hole": 0.1}}, "run_times": ["r²SCAN ground state, with core levels and field gradients, in VASP, 2 runs (179 to 180 atoms): 664 to 780 s each on 16 vCPUs (AMD EPYC, Intel Xeon).", "r²SCAN single point with a core hole, and its absorption at that density, in VASP, 2 runs (179 to 180 atoms): 2,386 to 3,159 s each on 16 vCPUs (AMD EPYC).", "r²SCAN single point with half a core hole, and its absorption at that density, in VASP, 2 runs (179 to 180 atoms): 2,777 to 2,934 s each on 16 vCPUs (AMD EPYC, Intel Xeon).", "LAK single point with a core hole, and its absorption at that density, in VASP, 2 runs (179 to 180 atoms): 2,893 to 3,187 s each on 16 vCPUs (AMD EPYC).", "LAK ground state, with core levels and field gradients, in VASP, 2 runs (179 to 180 atoms): 886 to 977 s each on 16 vCPUs (AMD EPYC, Intel Xeon)."]}